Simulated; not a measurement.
{"formula": "TiCu3Zn9", "space_group": "C2/m", "property": "electric field gradients and quadrupole couplings", "method": {"name": "r²SCAN", "program": "dft", "known_error": "In our tests on 74 crystals, none a known magnet or with a U, 83 quadrupole couplings lay typically 10% from the measured ones, but small ones can be far off, and in four salts with nearly degenerate d orbitals Fe's Mössbauer splittings were mostly 1.6 to 3 times too large."}, "notes": ["The gradients are for atoms at rest. Vzz is the tensor's principal value of largest size. A coupling is the size of eQVzz/h, for the isotope's tabulated quadrupole moment Q (Stone, IAEA, INDC(NDS)-0833, 2021). A site's number counts its element's sites in the structure's order."], "caution": "Some of these results are doubtful; see the notes after them.", "structure": {"cell": {"a": 4.892, "b": 12.052, "c": 6.509, "beta": 112.03}, "sites": [["Ti", "2a", 0, 0, 0], ["Cu", "2c", 0, 0, 0.5], ["Cu", "4e", 0.25, 0.25, 0], ["Zn", "2d", 0, 0.5, 0.5], ["Zn", "8j", 0.1079, 0.3935, 0.2095], ["Zn", "8j", 0.1639, 0.1736, 0.3398]], "relaxed_in": "r²SCAN", "starting_structure": "a calculated one from the Alexandria database"}, "values": {"sites": {"Ti": {"Vzz_1e21_V_per_m2": 0.72, "asymmetry": 0.82, "isotope": "49Ti", "quadrupole_coupling_size_MHz": 4.33, "highest_NQR_line_MHz": 0.861}, "Cu1": {"Vzz_1e21_V_per_m2": 0.86, "asymmetry": 0.85, "Vzz_axis": "at 87° to its shortest bond (to Zn)", "isotope": "63Cu", "quadrupole_coupling_size_MHz": 4.58, "highest_NQR_line_MHz": 2.55}, "Cu2": {"Vzz_1e21_V_per_m2": -2.3, "asymmetry": 0.57, "Vzz_axis": "towards a neighbouring Cu", "isotope": "63Cu", "quadrupole_coupling_size_MHz": 12.3, "highest_NQR_line_MHz": 6.45}, "Zn1": {"Vzz_1e21_V_per_m2": -3.31, "asymmetry": 0.63, "isotope": "67Zn", "quadrupole_coupling_size_MHz": 9.77, "highest_NQR_line_MHz": 2.75}, "Zn2": {"Vzz_1e21_V_per_m2": 3.66, "asymmetry": 0.97, "isotope": "67Zn", "quadrupole_coupling_size_MHz": 10.8, "highest_NQR_line_MHz": 2.87}, "Zn3": {"Vzz_1e21_V_per_m2": 2.47, "asymmetry": 0.82, "isotope": "67Zn", "quadrupole_coupling_size_MHz": 7.28, "highest_NQR_line_MHz": 1.98}}}, "ground_state": {"method": "r²SCAN", "program": "dft", "energy_above_hull_meV_per_atom": 33, "magnetic_order": "antiferromagnetic"}, "notes_on_the_results": {"notes": ["By Löwdin's projections, Cu1's d orbitals hold 9.81 electrons, and dxy + dx²−y² − (dxz + dyz)/2 − dz² is −0.01, with z along the axis of Vzz; Cu2's d orbitals hold 9.81 electrons, and dxy + dx²−y² − (dxz + dyz)/2 − dz² is +0.01, with z along the axis of Vzz. These counts move charge from anions to cations, so they compare only between sites with like neighbours, and to about 0.03 electron. A positive imbalance makes Vzz more positive, but uneven p orbitals, which aren't counted, often outweigh it.", "At Ti, Zn1, Zn2 and Zn3, a coarser mesh of k-points may change the gradient by up to a quarter, or by 0.04 × 10²¹ V/m² where it is small.", "The gradients are those of the magnetic state, whose order, uneven filling of the orbitals or slight distortion can give a site a gradient or an asymmetry that the structure's symmetry forbids. Where it makes a site's atoms differ, the largest is given. Vzz runs from −2.33 to +2.47 at Zn3. An NQR line leaves out the hyperfine field of that order, which would split it.", "Where the asymmetry is near 1, Vzz's sign and axis say little.", "The remaining notes are on the crystal's structure and ground state.", "Only some starts reach its moments, and DFT often gives such a metal moments that the real one lacks, so this one's may not be real."]}, "run_times": {"this_property": ["r²SCAN single point with electric field gradients, 2 runs (26 atoms, spin-polarised): 5.5 min (192 k-points) and 7.4 min (336 k-points) on 16 vCPUs (AMD EPYC).", "r²SCAN single point (26 atoms, 280 k-points, spin-polarised): 9.0 min on 16 vCPUs (AMD EPYC).", "Together these used 5.8 vCPU-hours."]}}